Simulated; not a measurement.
{"formula": "Zr4AlC2Bi", "space_group": "P-6m2", "property": "orbital make-up of the electronic states", "method": {"name": "r²SCAN, with Löwdin's projections of the states", "program": "our DFT code", "known_error": "In our tests on 61 crystals, our DFT code and VASP agreed within 0.05 eV on a centre and 1 point on a share nine times in ten, but another choice of orbitals often changes a share by 10 to 60% of itself, and typically moves a centre by 0.1 eV, or by 0.3 for an early metal's d and 0.7 for a metal's p."}, "notes": ["Our DFT code projects the states on free atoms' orbitals, made orthogonal by Löwdin's method, and our own script averages over energy, so counts and shares are approximate.", "A shell's centre is the mean energy of the middle 80% of its filled states, over all its element's atoms, and its marks are the means around their 10% and 90% points. Its count includes its share of the bonds, so a formally empty shell has one too.", "Energies are from the Fermi level, and states are counted down to −17 eV. A shell may have gaps between its marks, so its centre is a mean and needn't be a level. Weight in a distant band can pull a mark far out, and the centre too.", "Densities of states are of both spins, and are converged to about 5%, except beside narrow peaks and in dips. Those at the Fermi level are averaged over about 0.1 eV, so beside a steep edge they take in its tail.", "The rest of the states lies in shells that aren't named, such as most elements' outer s, or in no orbital, as between the atoms. Most metals' empty p shells aren't projected on, so their neighbours' counts and shares take in part of that weight.", "These states are calculated without spin–orbit coupling, which would split Bi 6p."], "structure": {"cell": {"a": 3.386, "c": 14.557}, "sites": [["Zr", "2g", 0, 0, 0.331], ["Zr", "2h", "1/3", "2/3", 0.161], ["Al", "1a", 0, 0, 0], ["C", "2i", "2/3", "1/3", 0.2472], ["Bi", "1d", "1/3", "2/3", 0.5]], "relaxed_in": "r²SCAN", "starting_structure": "a calculated one from the Open Quantum Materials Database"}, "values": {"filled_shells": {"Zr 4d": {"electrons_per_atom": 2.9, "centre_eV": -2.66, "lower_mark_eV": null, "upper_mark_eV": -0.6}, "Al 3p": {"electrons_per_atom": 2.2, "centre_eV": -1.94, "lower_mark_eV": -5.3, "upper_mark_eV": -0.7}, "C 2p": {"electrons_per_atom": 3.3, "centre_eV": -3.39, "lower_mark_eV": -4.6, "upper_mark_eV": -2.5}, "Bi 6s": {"electrons_per_atom": 1.7, "centre_eV": -11.82, "lower_mark_eV": -13.5, "upper_mark_eV": -7.6}, "Bi 6p": {"electrons_per_atom": 3.4, "centre_eV": -3.72, "lower_mark_eV": null, "upper_mark_eV": -1.2}}, "states_at_the_fermi_level_per_eV_per_atom": 0.27, "mean_states_per_eV_per_atom_in_ranges_from_the_fermi_level": {"−1.5 to 0 eV": 0.5, "−0.3 to 0 eV": 0.35, "0 to 0.3 eV": 0.39, "0 to 1.5 eV": 0.49}, "shares_at_the_fermi_level_percent": {"Zr 4d": 68, "Bi 6p": 17, "Al 3p": 5, "C 2p": 4, "Bi 6s": 1, "the rest": 6}, "states_at_the_fermi_level_per_eV_per_atom_of_its_element": {"Zr 4d": 0.37, "Al 3p": 0.11, "C 2p": 0.038, "Bi 6s": 0.016, "Bi 6p": 0.36}}, "ground_state": {"method": "r²SCAN", "program": "our DFT code", "energy_above_hull_meV_per_atom": 45, "magnetic_order": "none"}, "notes_on_the_results": {"notes": ["Part of Zr 4d lies far down, among the s bands, which pull its lower mark down to −7.4 eV, so that isn't given as a value.", "Part of Bi 6p lies far down, among the s bands, which pull its lower mark down to −6.6 eV, so that isn't given as a value.", "Within 1.5 eV of the Fermi level the density of states, per eV and atom and averaged over about 0.1 eV, is highest (0.75) at −1.35 eV. It stays above half of that from −1.83 to −0.68 eV, which reaches beyond those 1.5 eV. Within 1.5 eV of the Fermi level it is lowest (0.27) at the Fermi level."]}, "run_times": {"this_property": ["Our DFT code, r²SCAN single point with density of states (8 atoms, 432 k-points, 2,420-point k-mesh for the density of states): 43 s on 4 vCPUs (AMD EPYC)."]}}